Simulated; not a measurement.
{"material": "A free film of α (corundum, R-3c) Al2O3 with (11-20) faces, 6 layers of cations thick, at its crystal's own lattice, with 2 × (NH3 taken up) on each face of the cell", "series": ["A free film of α (corundum, R-3c) Al2O3 with (11-20) faces, 6 layers of cations thick, at its crystal's own lattice, with both faces ended alike. What changes is the ending.", "A free film of α (corundum, R-3c) Al2O3 with (11-20) faces, 6 layers of cations thick, at its crystal's own lattice, with n × (NH3 taken up) on each face of the cell. What changes is the number n."], "method": "Plane-wave PAW DFT in VASP 6.6.1, with static nuclei and a 600 eV cutoff, on a neutral periodic film of Al24O36H12N4 with 14 Å of vacuum and a dipole correction. It was cut from the crystal's r²SCAN+rVV10 structure (indexed on a cell of 4.750, 4.750 and 12.963 Å at 90.0°, 90.0° and 120.0°), with a face of 5.118 × 6.982 Å at 84.2°. Energies are on a 2×2 k-mesh that is shifted off Γ. Levels are on a 4×2 one with Γ, which can miss a band's edge, and so are HSE06's energies, as differences from r²SCAN+rVV10's. One-shot HSE06 is HSE06's energy and levels on r²SCAN+rVV10's orbitals, without self-consistency. There is no vibrational energy, substrate or electrode. The learned potential PET-MAD, with an electrostatic term of ours, relaxed 603 arrangements of a face on 1 cut of the crystal, with the inside held, and then 27 whole films. With its steps, r²SCAN+rVV10 relaxed 1 structure. No larger cell was searched, and no other phase unless the film fell into it. Every atom was free, with no symmetry. The other functionals' values are single points on that structure and on its crystal's. By our own marks, a film keeps its phase if at most a twentieth of its middle layers' bonds break, as few are new, and as vectors they lie within 0.35 Å of the crystal's on average. A bond that moves by over 1.2 Å counts as broken.", "known_errors": ["r²SCAN+rVV10's adsorption energies of water, with no vibrations, against 10 heats measured on oxides' powders: 39% off on average (our mark is 25%), and 10 are too large in size; the changes between them are 59% off (mark 50%), and 26 of 33 go the right way. This missed our marks.", "r²SCAN+rVV10's adsorption energies of water and ammonia, with no vibrations, against 6 from thermal desorption off single faces of TiO2 and MgO: 24% off on average (our mark is 25%), and 5 are too large in size; the changes between them are 40% off (mark 50%), and 6 of 6 go the right way. This met our marks.", "r²SCAN+rVV10's surface energies with water, against 7 measured on powders: 62% off on average (our mark is 25%), and 0 are too large in size; the changes between them are 92% off (mark 50%), and 13 of 17 go the right way. This missed our marks.", "The crystals' ionisation energies in HSE06, one-shot or self-consistent, against 9 from photoemission on oxides and GaN: 7% off on average (our mark is 10%), and 3 are too large in size; the changes between them are 71% off (mark 50%), and 24 of 27 go the right way. This missed our marks.", "A search with twice the effort, from another seed, found a lower form, by over 0.02 J/m², in 3 of 34 films with an ending or moved ions that keep their phase. The largest gain was 0.09 J/m², or 8% of their mean surface energy.", "The records give the forms so found, but a film with no such start may have missed as much.", "With hydrogen on the faces, the levels depend on which of several nearly tied arrangements is lowest. In 33 of our first 94 watered films with several forms, those within 0.1 eV of each other differed by over 0.5 eV in the vacuum's step, and by up to 1.9 eV, or 30% of an ionisation energy.", "In PBEsol, Quantum ESPRESSO's energies for each area differ from VASP's by 1.1% on average, in 82 of our bare films.", "On average over the 27 of our bare Al2O3 films that had both, one-shot HSE06 differs from self-consistent HSE06 by 0.2% in the energy for each area, +0.06 eV (+0.8%) in the ionisation energy and -0.01 eV (-0.2%) in the gap."], "doubts": ["Some of these results are doubtful; see the notes after them."], "thickness_at_the_crystal's_density_nm": 1.42, "r²SCAN+rVV10_phase": "Of the 72 bonds that its middle has as cut, it has broken 0, and it has made 0 new. As vectors they lie 0.01 Å from the crystal's. The coordination there is 5.8. So it keeps its phase.", "energies": {"about": "The film's energy over that of its crystal and the gases, for the area of its two faces, so it's their mean. The cell takes up 4 NH3, as free molecules at 0 K.", "surface_energy_J_per_m2": {"r²SCAN+rVV10": 0.948, "r²SCAN": 0.868, "PBEsol": 0.688, "LDA": 0.542, "one-shot HSE06": 0.878, "spread_as_percent_of_the_main_value": 43}, "the_compound's_usual_phase": "α (corundum, R-3c)", "the_film's_energy_over_that_phase's_crystal_and_the_gases_meV_per_cation": {"r²SCAN+rVV10": 175.3, "r²SCAN": 160.5, "PBEsol": 127.3, "LDA": 100.3, "one-shot HSE06": 162.4}, "coverage": "5.63 × (NH3 taken up) per nm²", "energy_of_the_change_from_the_bare_film_eV": {"for": "each (NH3 taken up)", "r²SCAN+rVV10": -1.759, "r²SCAN": -1.578, "PBEsol": -1.628, "LDA": -2.065, "one-shot HSE06": -1.385, "methods_agree_on_the_sign": "yes"}}, "r²SCAN+rVV10_stress": {"about": "The film's stress beyond its crystal's, as the mean of its two faces. It's positive where a face would shrink, and x is along the cell's first axis.", "surface_stress_N_per_m": {"xx": -0.54, "yy": 0.77, "xy": -1.49}}, "levels_eV": {"the_top's_vacuum_over_the_bottom's": {"r²SCAN+rVV10": 0.0, "r²SCAN": 0.0, "PBEsol": 0.0, "LDA": 0.0}, "about_the_edges": "Against the vacuum beside each face. The film's own edges are its last filled and first empty levels, wherever in the film they lie. The crystal's edges are those of the bulk, placed by the mean potential at the middle layers' cations, so they leave out surface states and confinement.", "the_film's_own_edges": {"r²SCAN+rVV10": {"top": {"ionisation_energy": 4.95, "electron_affinity": 0.57}, "bottom": {"ionisation_energy": 4.95, "electron_affinity": 0.57}, "gap": 4.38}, "one-shot HSE06": {"top": {"ionisation_energy": 5.78, "electron_affinity": 0.58}, "bottom": {"ionisation_energy": 5.78, "electron_affinity": 0.59}, "gap": 5.19}}, "the_crystal's_edges": {"r²SCAN+rVV10": {"top": {"ionisation_energy": 5.52, "electron_affinity": -1.67}, "bottom": {"ionisation_energy": 5.52, "electron_affinity": -1.67}, "gap": 7.19}, "one-shot HSE06": {"top": {"ionisation_energy": 6.33, "electron_affinity": -1.81}, "bottom": {"ionisation_energy": 6.33, "electron_affinity": -1.8}, "gap": 8.14}}, "change_in_the_crystal's_ionisation_energy_from_the_bare_film_as_the_faces'_mean": {"r²SCAN+rVV10": -3.31, "one-shot HSE06": -3.31, "methods_agree_on_the_sign": "yes"}}, "r²SCAN+rVV10_structure": {"about": "Coordinations are Hoppe's effective ones, with their weighted bond lengths. An anion's charge is Bader's, with its hydrogens'. A face's anions are those down to 1.2 Å under its outer layer of cations.", "space_group_within_0.05_A": "P2/c", "its_cut_leaves_two_like_faces": true, "the_crystal": {"coordination": 5.8, "bond_A": 1.899, "bader_charge_e": 2.52, "anions": ["6 O on 4 cations at 1.91 Å, -1.68 e"]}, "layers_of_cations_from_the_top": {"coordination": [5.2, 5.8, 5.8, 5.8, 5.8, 5.2], "bond_A": [1.892, 1.899, 1.898, 1.898, 1.899, 1.892], "bader_charge_e": [2.5, 2.52, 2.52, 2.52, 2.52, 2.5]}, "spacings_between_them_A": [2.377, 2.38, 2.373, 2.38, 2.377], "their_changes_from_the_crystal's_percent": [0.1, 0.2, -0.1, 0.2, 0.1], "each_face's_anions_and_any_foreign_ones_inside": {"top": ["2 NH3 on 1 cation at 2.00 Å, -0.03 e", "1 O on 2 cations at 1.80 Å, -1.58 e", "2 O on 3 cations at 1.87 Å, -1.65 e", "3 O on 4 cations at 1.95 Å, -1.68 e"], "bottom": ["2 NH3 on 1 cation at 2.00 Å, -0.03 e", "1 O on 2 cations at 1.80 Å, -1.58 e", "2 O on 3 cations at 1.87 Å, -1.65 e", "3 O on 4 cations at 1.95 Å, -1.68 e"]}, "cell_A": [[5.118, 0.0, 0.0], [0.71, 6.946, 0.0], [0.0, 0.0, 31.0]], "fractional_positions": {"H": "0.7175 0.4225 0.7742; 0.2845 0.0811 0.7742; 0.9711 0.1191 0.7578; 0.0308 0.3850 0.7577; 0.8732 0.5834 0.7439; 0.1280 0.9207 0.7438; 0.3733 0.5833 0.2561; 0.6287 0.9205 0.2561; 0.4705 0.1188 0.2425; 0.5307 0.3849 0.2424; 0.2175 0.4224 0.2258; 0.7836 0.0819 0.2258", "N": "0.1569 0.0660 0.7497; 0.8448 0.4380 0.7497; 0.6567 0.0660 0.2503; 0.3448 0.4379 0.2503", "O": "0.0007 0.7521 0.7190; 0.6470 0.0926 0.7149; 0.3544 0.4117 0.7149; 0.6506 0.6049 0.6707; 0.3509 0.8994 0.6707; 0.0007 0.2521 0.6639; 0.5007 0.2521 0.6442; 0.1489 0.5973 0.6364; 0.8525 0.9069 0.6364; 0.8458 0.4042 0.5918; 0.1556 0.1001 0.5918; 0.5007 0.7521 0.5857; 0.0007 0.7521 0.5675; 0.3470 0.4049 0.5617; 0.6544 0.0994 0.5617; 0.6533 0.5990 0.5151; 0.3480 0.9053 0.5151; 0.0007 0.2521 0.5088; 0.5007 0.2521 0.4912; 0.8480 0.9053 0.4850; 0.1533 0.5989 0.4850; 0.8470 0.4049 0.4384; 0.1544 0.0993 0.4384; 0.5007 0.7521 0.4326; 0.0007 0.7521 0.4143; 0.6556 0.1000 0.4082; 0.3458 0.4041 0.4082; 0.3526 0.9068 0.3636; 0.6489 0.5972 0.3636; 0.0007 0.2520 0.3558; 0.5007 0.2520 0.3362; 0.8509 0.8993 0.3294; 0.1506 0.6048 0.3294; 0.1471 0.0924 0.2852; 0.8545 0.4116 0.2852; 0.5008 0.7519 0.2810", "Al": "0.3039 0.1568 0.6945; 0.6976 0.3474 0.6945; 0.7265 0.8643 0.6890; 0.2751 0.6400 0.6890; 0.2066 0.8558 0.6151; 0.7949 0.6485 0.6151; 0.2060 0.3502 0.6150; 0.7954 0.1541 0.6150; 0.7055 0.8543 0.5383; 0.7036 0.3539 0.5383; 0.2959 0.6500 0.5383; 0.2977 0.1504 0.5383; 0.7977 0.1504 0.4618; 0.7959 0.6500 0.4618; 0.2036 0.3539 0.4617; 0.2055 0.8542 0.4617; 0.2954 0.1540 0.3850; 0.7060 0.3501 0.3850; 0.2949 0.6484 0.3849; 0.7066 0.8557 0.3849; 0.7751 0.6399 0.3111; 0.2266 0.8641 0.3110; 0.1976 0.3474 0.3055; 0.8039 0.1566 0.3055"}}, "notes_on_the_results": {"doubts": ["The first empty level of the film lies so near the vacuum's that it may be a state of the vacuum."]}, "run_times": ["a search of the faces with the learned potential PET-MAD, 5 runs (60 to 76 atoms): 154 to 392 s each on 16 vCPUs (AMD EPYC, Intel Xeon).", "relaxations with the learned potential PET-MAD, 2 runs (60 to 76 atoms): 22 to 70 s each on 8 vCPUs (AMD EPYC, Intel Xeon).", "a film's PBEsol single point in Quantum ESPRESSO (60 atoms): 687 s on 16 vCPUs (AMD EPYC).", "a crystal's PBEsol single point in Quantum ESPRESSO (10 atoms): 27 s on 8 vCPUs (Intel Xeon)."]}